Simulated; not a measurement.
{"formula": "La2CdB10O19", "space_group": "C2", "property": "electric field gradients and quadrupole couplings", "method": {"name": "r²SCAN", "program": "dft", "known_error": "In our tests on 74 crystals, 83 quadrupole couplings of various elements lay typically 10% from the measured ones, and within 25% four times in five, though small ones can be far off."}, "notes": ["The gradients are for atoms at rest. Vzz is the tensor's principal value of largest size. A coupling is the size of eQVzz/h, for the isotope's tabulated quadrupole moment Q (Stone, IAEA, INDC(NDS)-0833, 2021). A site's number counts its element's sites in the structure's order.", "The remaining notes are on the crystal's structure and ground state.", "The gap in r²SCAN is typically 20 to 30% too narrow, by our tests."], "caution": "Some of these results are doubtful; see the notes after them.", "values": {"sites": {"La": {"Vzz_1e21_V_per_m2": -12.1, "asymmetry": 0.33, "isotope": "139La", "quadrupole_coupling_size_MHz": 60.2, "highest_NQR_line_MHz": 12.7}, "Cd": {"Vzz_1e21_V_per_m2": -7.25, "asymmetry": 0.39}, "B1": {"Vzz_1e21_V_per_m2": 2.65, "asymmetry": 0.08, "Vzz_axis": "at 88° to its shortest bond (to O)", "isotope": "11B", "quadrupole_coupling_size_MHz": 2.6, "highest_NQR_line_MHz": 1.3}, "B2": {"Vzz_1e21_V_per_m2": 0.39, "asymmetry": 0.87, "Vzz_axis": "towards a neighbouring O", "isotope": "11B", "quadrupole_coupling_size_MHz": 0.387, "highest_NQR_line_MHz": 0.217}, "B3": {"Vzz_1e21_V_per_m2": 0.38, "asymmetry": 0.23, "Vzz_axis": "at 78° to its shortest bond (to O)", "isotope": "11B", "quadrupole_coupling_size_MHz": 0.371, "highest_NQR_line_MHz": 0.187}, "B4": {"Vzz_1e21_V_per_m2": 0.65, "asymmetry": 0.37, "Vzz_axis": "towards a neighbouring O", "isotope": "11B", "quadrupole_coupling_size_MHz": 0.638, "highest_NQR_line_MHz": 0.326}, "B5": {"Vzz_1e21_V_per_m2": 2.48, "asymmetry": 0.44, "Vzz_axis": "at 90° to its shortest bond (to O)", "isotope": "11B", "quadrupole_coupling_size_MHz": 2.43, "highest_NQR_line_MHz": 1.25}, "O1": {"Vzz_1e21_V_per_m2": 9.64, "asymmetry": 0.38, "isotope": "17O", "quadrupole_coupling_size_MHz": 5.97, "highest_NQR_line_MHz": 1.74}, "O2": {"Vzz_1e21_V_per_m2": 7.62, "asymmetry": 0.93, "isotope": "17O", "quadrupole_coupling_size_MHz": 4.72, "highest_NQR_line_MHz": 1.26}, "O3": {"Vzz_1e21_V_per_m2": 8.59, "asymmetry": 0.85, "isotope": "17O", "quadrupole_coupling_size_MHz": 5.32, "highest_NQR_line_MHz": 1.44}, "O4": {"Vzz_1e21_V_per_m2": 7.6, "asymmetry": 0.51, "isotope": "17O", "quadrupole_coupling_size_MHz": 4.7, "highest_NQR_line_MHz": 1.35}, "O5": {"Vzz_1e21_V_per_m2": 7.23, "asymmetry": 0.35, "isotope": "17O", "quadrupole_coupling_size_MHz": 4.48, "highest_NQR_line_MHz": 1.31}, "O6": {"Vzz_1e21_V_per_m2": 7.67, "asymmetry": 0.68, "isotope": "17O", "quadrupole_coupling_size_MHz": 4.75, "highest_NQR_line_MHz": 1.32}, "O7": {"Vzz_1e21_V_per_m2": 7.88, "asymmetry": 0.67, "isotope": "17O", "quadrupole_coupling_size_MHz": 4.88, "highest_NQR_line_MHz": 1.36}, "O8": {"Vzz_1e21_V_per_m2": 8.05, "asymmetry": 0.8, "isotope": "17O", "quadrupole_coupling_size_MHz": 4.98, "highest_NQR_line_MHz": 1.36}, "O9": {"Vzz_1e21_V_per_m2": 4.96, "asymmetry": 0.8, "isotope": "17O", "quadrupole_coupling_size_MHz": 3.07, "highest_NQR_line_MHz": 0.839}, "O10": {"Vzz_1e21_V_per_m2": -8.72, "asymmetry": 0.84, "isotope": "17O", "quadrupole_coupling_size_MHz": 5.39, "highest_NQR_line_MHz": 1.47}}}, "structure": {"cell": {"a": 11.077, "b": 6.566, "c": 9.066, "beta": 91.43}, "sites": [["La", "4c", 0.1637, 0, 0.6387], ["Cd", "2a", 0, 0.1902, 0], ["B", "4c", 0.0367, 0.6764, 0.3354], ["B", "4c", 0.0653, 0.3081, 0.3721], ["B", "4c", 0.1169, 0.4386, 0.7717], ["B", "4c", 0.1707, 0.9885, 0.288], ["B", "4c", 0.2337, 0.9784, 0.0237], ["O", "2b", 0, 0.2353, 0.5], ["O", "4c", 0.0187, 0.2894, 0.755], ["O", "4c", 0.0687, 0.8768, 0.3609], ["O", "4c", 0.0748, 0.6445, 0.7238], ["O", "4c", 0.1088, 0.5224, 0.3853], ["O", "4c", 0.1451, 0.0042, 0.1294], ["O", "4c", 0.1488, 0.4426, 0.9292], ["O", "4c", 0.1755, 0.188, 0.3606], ["O", "4c", 0.1991, 0.9965, 0.8825], ["O", "4c", 0.219, 0.3758, 0.6829]], "relaxed_in": "r²SCAN", "starting_structure": "a guess, made by putting other elements into another crystal's structure, and relaxing or resizing it with learned potentials"}, "ground_state": {"method": "r²SCAN", "program": "dft", "energy_above_hull_meV_per_atom": 0, "magnetic_order": "none"}, "notes_on_the_results": {"notes": ["By Löwdin's projections, B1's p orbital along the axis of Vzz holds 0.51 electrons, and the two across it 0.63 each on average; B4's p orbital along the axis of Vzz holds 0.56 electrons, and the two across it 0.60 each on average; B5's p orbital along the axis of Vzz holds 0.53 electrons, and the two across it 0.62 each on average. These counts move charge from anions to cations, so they compare only between sites with like neighbours, and to about 0.03 electron. In our tests an imbalance of under 0.2 electron followed the gradient poorly.", "Where the asymmetry is near 1, Vzz's sign and axis say little."]}, "run_times": {"this_property": ["r²SCAN single point with electric field gradients (32 atoms, 120 k-points): 26 s on 16 vCPUs (Intel Xeon).", "r²SCAN single point (32 atoms, 120 k-points): 33 s on 16 vCPUs (Intel Xeon).", "Together these used 16 vCPU-minutes."]}}